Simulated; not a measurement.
{"material": "amorphous Sn₀.₈Nb₀.₂O₁.₅₃N₀.₃₈ on InGaAs₂", "family": "amorphous insulators on silicon, germanium and other cubic channels", "design": {"channel": "InGaAs2", "host": "Sn", "guest": "Nb", "share": 0.2, "nitrogen": 0.2}, "what": "one cell of amorphous Sn₀.₈Nb₀.₂O₁.₅₃N₀.₃₈", "formula": "Nb7Sn28N13O54", "method": "Quenched from the melt with the learned potential PET-MAD, which also gave the vibrations, and relaxed with its cell in r²SCAN (our DFT code). The gap with vibrations is from one snapshot, so its difference from the gap at rest is noisy. A gap is at Γ. It passes over one filled level for every 20 anions, and up to as many empty ones that are spread over fewer than ten atoms. The optical permittivity is from r²SCAN in VASP.", "check_against_measurements": {"summary": "This method failed its check, against internal photoemission from one group on 12 channels and photoemission from seven groups on silicon. Between channels, a change in the insulator's conduction edge over the channel's valence edge was 0.68 eV off (root mean square), where 0.5 was allowed and predicting no change gives 0.70. A change of insulator was 0.69 eV off for electrons, against 0.64, and 0.87 for holes, against 0.92. Without silica, both were about twice as far off as predicting no change. Against internal photoemission, the conduction edges of insulators other than silica lay 0.5 eV too low on silicon, on average, and 0.5 eV too high on germanium. Barriers for holes were 0.7 eV too high on average, and Al₂O₃'s and HfO₂'s on silicon 0.9 to 2.3 eV too high. Nine of the alloy channels weren't compared, SiGe among them. The channel's gap, which the barrier for electrons subtracts, is unchecked, as are the density, the permittivity and the bonds.", "properties": {}}, "caveats": ["By our own rule, a cell is partly crystallised if its cations' strongest Bragg peak is over half a perfect crystal's. Glassy ones have 0.15 to 0.4 of it, and some lie between.", "The hybrid's gaps of these glasses can miss those of real films by about 2 eV either way. Silica's is 9.9 eV against a measured 8.9 (Afanas'ev and Stesmans, 2000)."], "quench_ps": 14.4, "partly_crystallised": false, "density_g_cm3": 5.41, "optical_permittivity_zz": 15.442, "gap_ev": {"r2scan": 2.362, "hse06": 3.098, "dielectric_dependent_pbe0": 2.484, "dielectric_dependent_pbe0_with_vibrations": 2.316}, "cations": {"Nb": {"anions_around": 5.429, "median_bond_angstrom": 1.955}, "Sn": {"anions_around": 5.286, "median_bond_angstrom": 2.077}}, "largest_force_left_ev_angstrom": 0.044, "structure_from_learned_potential": {"lattice_angstrom": [[11.551, 0.0, 0.0], [0.0, 11.551, 0.0], [0.0, 0.0, 11.551]], "sites_fractional": [["Nb", 0.3856, 0.0362, 0.2419], ["Sn", 0.8826, 0.5462, 0.0043], ["O", 0.3759, 0.275, 0.6709], ["O", 0.341, 0.2471, 0.2321], ["Sn", 0.9293, 0.9892, 0.317], ["O", 0.274, 0.0844, 0.3869], ["O", 0.7242, 0.4996, 0.948], ["Sn", 0.1699, 0.2296, 0.335], ["O", 0.9133, 0.7314, 0.0602], ["O", 0.8854, 0.2077, 0.9698], ["Nb", 0.3318, 0.1067, 0.5428], ["N", 0.694, 0.0457, 0.9673], ["O", 0.1989, 0.5174, 0.4961], ["Sn", 0.9736, 0.6989, 0.2304], ["Sn", 0.1685, 0.4714, 0.8737], ["Sn", 0.705, 0.602, 0.793], ["Sn", 0.2609, 0.7262, 0.9042], ["O", 0.461, 0.0688, 0.1022], ["O", 0.6059, 0.2768, 0.866], ["N", 0.9592, 0.9637, 0.4899], ["Sn", 0.899, 0.0852, 0.6078], ["O", 0.5378, 0.4083, 0.3441], ["O", 0.4423, 0.2994, 0.0325], ["O", 0.8442, 0.9399, 0.6955], ["N", 0.4378, 0.1096, 0.8269], ["O", 0.6477, 0.2281, 0.1095], ["O", 0.1201, 0.2378, 0.1632], ["N", 0.6582, 0.9282, 0.9957], ["Nb", 0.7212, 0.9298, 0.8226], ["O", 0.205, 0.4409, 0.1567], ["Sn", 0.2828, 0.5978, 0.1303], ["Sn", 0.5373, 0.1422, 0.969], ["N", 0.9153, 0.5362, 0.1806], ["Sn", 0.4269, 0.6182, 0.7092], ["Sn", 0.1748, 0.8632, 0.1212], ["O", 0.6371, 0.3265, 0.6216], ["O", 0.3846, 0.6024, 0.2624], ["O", 0.8771, 0.8963, 0.9152], ["N", 0.0384, 0.3739, 0.3491], ["Sn", 0.2978, 0.4081, 0.5866], ["Sn", 0.9139, 0.8211, 0.5779], ["O", 0.1312, 0.8506, 0.9485], ["O", 0.8717, 0.0171, 0.1383], ["O", 0.429, 0.9014, 0.2869], ["Sn", 0.5576, 0.4285, 0.9483], ["O", 0.8707, 0.6348, 0.8504], ["N", 0.6088, 0.0019, 0.7237], ["O", 0.6879, 0.7749, 0.7934], ["O", 0.0097, 0.661, 0.3963], ["O", 0.039, 0.8743, 0.2324], ["Sn", 0.9876, 0.7742, 0.8615], ["O", 0.6141, 0.6086, 0.4117], ["Sn", 0.025, 0.3947, 0.1606], ["Sn", 0.8841, 0.2646, 0.3686], ["O", 0.0879, 0.3717, 0.7463], ["O", 0.6465, 0.713, 0.216], ["Sn", 0.5596, 0.188, 0.7038], ["O", 0.2818, 0.5084, 0.7286], ["N", 0.1965, 0.2827, 0.9175], ["Sn", 0.2665, 0.2914, 0.0792], ["O", 0.4461, 0.4998, 0.5688], ["O", 0.2203, 0.1089, 0.6621], ["O", 0.7685, 0.3888, 0.4397], ["O", 0.2385, 0.0135, 0.1644], ["O", 0.7968, 0.7251, 0.5086], ["O", 0.9747, 0.1465, 0.7544], ["O", 0.3752, 0.9536, 0.5665], ["Nb", 0.6484, 0.0827, 0.4294], ["Sn", 0.8187, 0.3818, 0.6114], ["Sn", 0.6933, 0.7668, 0.3783], ["O", 0.7276, 0.1251, 0.5694], ["O", 0.3462, 0.7611, 0.7645], ["N", 0.01, 0.4191, 0.9749], ["O", 0.7227, 0.5308, 0.6333], ["O", 0.2587, 0.2767, 0.4795], ["N", 0.5386, 0.5551, 0.8279], ["O", 0.5606, 0.4541, 0.1263], ["O", 0.8476, 0.354, 0.7779], ["O", 0.8316, 0.8287, 0.2721], ["O", 0.8759, 0.2836, 0.1878], ["Sn", 0.7986, 0.861, 0.0828], ["Nb", 0.0464, 0.5127, 0.453], ["Nb", 0.8035, 0.1632, 0.0934], ["Sn", 0.5183, 0.2919, 0.2147], ["N", 0.3056, 0.5554, 0.9604], ["O", 0.0232, 0.7697, 0.6933], ["O", 0.1056, 0.6417, 0.8736], ["O", 0.9571, 0.4882, 0.5788], ["N", 0.6279, 0.9188, 0.4499], ["O", 0.0184, 0.1401, 0.3449], ["Sn", 0.2884, 0.1899, 0.8014], ["Nb", 0.9801, 0.287, 0.8359], ["N", 0.782, 0.113, 0.3336], ["O", 0.4993, 0.1404, 0.5398], ["Sn", 0.5309, 0.891, 0.6072], ["O", 0.9206, 0.2489, 0.5449], ["Sn", 0.5498, 0.5738, 0.2527], ["Sn", 0.605, 0.4595, 0.5043], ["O", 0.1407, 0.6911, 0.1713], ["O", 0.5288, 0.1427, 0.3153], ["O", 0.3184, 0.7749, 0.0649], ["O", 0.5279, 0.723, 0.6134]]}, "structure_after_r2scan": {"lattice_angstrom": [[11.605, -0.063, 0.04], [-0.063, 11.448, -0.349], [0.04, -0.349, 11.61]], "sites_fractional": [["Nb", 0.3895, 0.0334, 0.2347], ["Sn", 0.8813, 0.5471, 0.0125], ["O", 0.3675, 0.27, 0.6619], ["O", 0.3377, 0.2489, 0.2293], ["Sn", 0.9234, 0.9919, 0.3201], ["O", 0.2793, 0.0819, 0.3823], ["O", 0.7198, 0.5082, 0.959], ["Sn", 0.1727, 0.2258, 0.3271], ["O", 0.9162, 0.7306, 0.0664], ["O", 0.8768, 0.2142, 0.9622], ["Nb", 0.3314, 0.1097, 0.539], ["N", 0.6918, 0.0381, 0.967], ["O", 0.1993, 0.5218, 0.5042], ["Sn", 0.9732, 0.7042, 0.2386], ["Sn", 0.1724, 0.4685, 0.8767], ["Sn", 0.7093, 0.5972, 0.8007], ["Sn", 0.2642, 0.7253, 0.9108], ["O", 0.4617, 0.0645, 0.0939], ["O", 0.6133, 0.2702, 0.8666], ["N", 0.9603, 0.9665, 0.4894], ["Sn", 0.8922, 0.0866, 0.608], ["O", 0.5382, 0.4061, 0.3457], ["O", 0.4396, 0.289, 0.0281], ["O", 0.8488, 0.9389, 0.6938], ["N", 0.4393, 0.1109, 0.8122], ["O", 0.6496, 0.2285, 0.1115], ["O", 0.1184, 0.2374, 0.1577], ["N", 0.6561, 0.9209, 0.9912], ["Nb", 0.7273, 0.9252, 0.8191], ["O", 0.2047, 0.4436, 0.1528], ["Sn", 0.2839, 0.6038, 0.1357], ["Sn", 0.5343, 0.1345, 0.9594], ["N", 0.9147, 0.5379, 0.1874], ["Sn", 0.4324, 0.6179, 0.7146], ["Sn", 0.1699, 0.867, 0.1239], ["O", 0.6383, 0.3323, 0.6209], ["O", 0.3816, 0.608, 0.2692], ["O", 0.8816, 0.8892, 0.9135], ["N", 0.0412, 0.3789, 0.3496], ["Sn", 0.2961, 0.4086, 0.5869], ["Sn", 0.9256, 0.8194, 0.5713], ["O", 0.1315, 0.8507, 0.9516], ["O", 0.8624, 0.0207, 0.1387], ["O", 0.4267, 0.897, 0.2729], ["Sn", 0.5553, 0.428, 0.9491], ["O", 0.8757, 0.6272, 0.856], ["N", 0.6111, 0.9949, 0.7284], ["O", 0.6932, 0.7681, 0.7867], ["O", 0.017, 0.6741, 0.4056], ["O", 0.0375, 0.8815, 0.236], ["Sn", 0.9928, 0.7662, 0.8568], ["O", 0.6135, 0.6114, 0.4161], ["Sn", 0.0254, 0.3961, 0.1631], ["Sn", 0.8887, 0.2674, 0.3701], ["O", 0.0842, 0.3739, 0.7463], ["O", 0.6446, 0.7072, 0.2194], ["Sn", 0.5744, 0.1848, 0.7001], ["O", 0.2861, 0.5061, 0.7347], ["N", 0.1963, 0.2822, 0.913], ["Sn", 0.2651, 0.2884, 0.0755], ["O", 0.4456, 0.4973, 0.5695], ["O", 0.2162, 0.1046, 0.653], ["O", 0.7709, 0.3891, 0.4383], ["O", 0.2372, 0.0209, 0.1629], ["O", 0.7981, 0.7298, 0.5046], ["O", 0.9704, 0.1489, 0.7537], ["O", 0.3765, 0.9561, 0.5602], ["Nb", 0.6415, 0.0821, 0.4307], ["Sn", 0.818, 0.387, 0.6095], ["Sn", 0.6954, 0.7674, 0.3785], ["O", 0.7207, 0.1246, 0.5817], ["O", 0.3537, 0.7624, 0.7775], ["N", 0.0098, 0.4201, 0.9788], ["O", 0.7266, 0.5385, 0.6334], ["O", 0.2539, 0.2761, 0.4762], ["N", 0.5424, 0.5475, 0.8252], ["O", 0.5495, 0.4502, 0.1284], ["O", 0.8444, 0.3644, 0.7762], ["O", 0.8321, 0.8292, 0.2757], ["O", 0.8782, 0.2772, 0.1911], ["Sn", 0.7991, 0.8594, 0.075], ["Nb", 0.05, 0.5218, 0.4567], ["Nb", 0.801, 0.1652, 0.0842], ["Sn", 0.5154, 0.2876, 0.2129], ["N", 0.3082, 0.5561, 0.9653], ["O", 0.0241, 0.7622, 0.6888], ["O", 0.1121, 0.6378, 0.8686], ["O", 0.9583, 0.4931, 0.5774], ["N", 0.6205, 0.9192, 0.4498], ["O", 0.0205, 0.1412, 0.343], ["Sn", 0.2884, 0.187, 0.7947], ["Nb", 0.9734, 0.296, 0.8333], ["N", 0.7827, 0.1126, 0.3515], ["O", 0.5028, 0.1414, 0.5382], ["Sn", 0.5262, 0.8906, 0.6073], ["O", 0.9173, 0.2494, 0.5464], ["Sn", 0.5451, 0.5718, 0.2595], ["Sn", 0.6068, 0.463, 0.5051], ["O", 0.1388, 0.6947, 0.1748], ["O", 0.5279, 0.1375, 0.3118], ["O", 0.316, 0.7805, 0.0726], ["O", 0.5192, 0.7227, 0.6113]]}, "run_times": ["r²SCAN and HSE06 on the channel's crystal in our DFT code (8 atoms): 279 s on 16 vCPUs (AMD EPYC).", "melt, quench and vibrations of the glass with PET-MAD, 6 runs (102 atoms): 1,786 to 2,391 s each on 4 vCPUs (AMD EPYC).", "r²SCAN relaxation of the glass in our DFT code, 6 runs (102 atoms): 215 to 991 s each on 16 vCPUs (AMD EPYC, Intel Xeon).", "levels of the glass in our DFT code, once with HSE06 and twice with dielectric-dependent PBE0, 5 runs (102 atoms): 288 to 514 s each on 16 vCPUs (AMD EPYC, Intel Xeon).", "melt and quench of the insulator on the channel with PET-MAD, 10 runs (259 atoms): 1,086 to 1,581 s each on 16 vCPUs (AMD EPYC, Intel Xeon).", "r²SCAN relaxation of the stack in our DFT code, 10 runs (259 atoms): 390 to 969 s each on 16 vCPUs (AMD EPYC, Intel Xeon)."]}